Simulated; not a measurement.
{"formula": "RaRuCl6", "space_group": "C2/c", "property": "band gap", "method": {"name": "HSE06, without phonons or spin–orbit coupling", "program": "dft", "known_error": "In our one test on a magnet of a 4d or 5d metal HSE06's gap was about 2 eV wider than the measured one, and in 44 magnetic insulators of 3d metals it missed by 0.7 eV on average."}, "notes": ["Whether the gap is direct is judged in the zone of the magnetic cell, which is twice as large as the crystal's primitive cell and folds its bands.", "Spin–orbit coupling, which is left out, may change this gap.", "The remaining notes are on the crystal's structure and ground state.", "Nearly all the compounds of Ra from which the hull is built are copies of like elements' compounds, so a missing competing phase is likelier than usual.", "The magnetic orders were compared without spin–orbit coupling, which is strong on Ru, and can change which is lowest.", "r²SCAN+rVV10 can choose the wrong magnetic order, or give one to a crystal that really has none."], "structure": {"cell": {"a": 9.621, "b": 8.656, "c": 10.746, "beta": 92.88}, "sites": [["Ra", "4e", 0, 0.5166, 0.25], ["Ru", "4c", 0.25, 0.25, 0], ["Cl", "8f", 0.0243, 0.1869, 0.9415], ["Cl", "8f", 0.1927, 0.4853, 0.5071], ["Cl", "8f", 0.2015, 0.2162, 0.212]], "relaxed_in": "r²SCAN+rVV10", "starting_structure": "a guess, made by putting other elements into another crystal's structure, with its cell estimated from like compounds, by learned potentials and a fit to DFT's volumes"}, "values": {"band_gap_eV": 1.95, "gap_type": "direct", "least_direct_gap_eV": 1.95, "band_gap_with_spin_orbit_eV": null}, "ground_state": {"method": "r²SCAN+rVV10", "program": "dft", "energy_above_hull_meV_per_atom": 0, "band_gap_eV": 0.57, "band_gap_with_spin_orbit_eV": 0.56, "magnetic_order": "antiferromagnetic"}, "notes_on_the_results": {"notes": ["HSE06 with spin–orbit coupling isn't set up here for magnets. The change that the coupling makes in r²SCAN+rVV10 would leave a gap of 1.94 eV, but what it does to this partly filled shell there needn't hold in HSE06."]}, "run_times": {"this_property": ["HSE06 single point with band energies (32 atoms, 4 k-points, bands at 3 k-points, spin-polarised): 77 s on 32 vCPUs (Intel Xeon)."]}}